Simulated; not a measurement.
{"conductor": "MoP (WC type)", "boundary": "(0001) twin boundary", "disorientation_deg": 60, "series": ["The resistance of grain boundaries in MoP (WC type): twins by 180° about the boundary's normal", "The resistance of the (0001) twin boundary in WC type conductors"], "method": "Landauer transmission at zero bias between two semi-infinite perfect crystals, from plane-wave PAW DFT in our DFT code, in r²SCAN, PBEsol and LAK (the meta-GGA of Lebeda, Aschebrock and Kümmel), all on one structure. The junction's potential comes from a slab of 31 atoms, with about 15 Å or more of each crystal, k-points that span 57 Å or more, Fermi–Dirac occupations at 300 K and no search for lower electronic states. Each crystal's potential comes from a bulk run of its own. The plane waves fade out smoothly around 450 eV in r²SCAN, 300 eV in PBEsol and 570 eV in LAK. The conductance per area, G, is averaged over the electrons' energies at 300 K, with the atoms at rest, and is summed over 640 inequivalent k-points in r²SCAN, which the program refined. With G₁ and G₂ the perfect crystals' ballistic conductances, the specific resistance is 1/G − (1/G₁ + 1/G₂)/2, a formula that takes the arriving electrons' directions to be randomised. 1 fΩ m² is 10⁻¹⁵ Ω m². In r²SCAN, PBEsol and LAK we left out the program's second self-consistent run, at 300 K and on refined k-points.", "structure_found_by": "The clean boundary is flat, ordered and at 0 K. 1,278 trials on interatomic potentials, ranked by the learned potential PET-MAD, proposed its forms, at the crystal's own composition. r²SCAN relaxed the best in a periodic bicrystal, whose boundaries are about 13 Å apart, and this is the lowest that ended soundly, or the simplest that ties with it. It was then set between two perfect crystals at r²SCAN's lattice, which were held at the offset of that bicrystal's grains, and r²SCAN relaxed the 21 Å between them again, in a slab with about 7 Å or more of each.", "tests": "On 15 ordered grain boundaries in 11 conductors, 25 Å of each crystal in the slab changed the resistance by at most 0.5%. Relaxing a region about 10 Å thicker around each of those boundaries changed its resistance by at most 2%. As a second code, SIESTA with TBtrans repeated 200 of our smaller ordered boundaries in PBEsol, on the same structures and by the same formula. Of those, 95 had a guest, and 183 were drawn at random. It gave no result on 2 more. Our DFT code's whole resistance differed from SIESTA's by a median 1.3%, and by at most 20%.", "lab_check": "We found no usable measurement of the resistance of a boundary or fault in such a compound. On elemental metals' clean boundaries this method missed its lab check, as in earlier studies, since real polycrystals resisted up to several times as much.", "results": {"r²SCAN": {"specific_resistance_fOhm_m2": 0.179, "conductance_per_fOhm_m2": 0.6536, "perfect_crystal's_ballistic_conductance_per_fOhm_m2": 0.74, "percent_of_channels_reflected": 11.7, "program's_estimate_of_the_k_sum's_error_in_the_conductance_percent": 0.3}, "PBEsol": {"specific_resistance_fOhm_m2": 0.166, "conductance_per_fOhm_m2": 0.6712, "perfect_crystal's_ballistic_conductance_per_fOhm_m2": 0.755, "percent_of_channels_reflected": 11.1, "program's_estimate_of_the_k_sum's_error_in_the_conductance_percent": 0.3}, "LAK": {"specific_resistance_fOhm_m2": 0.196, "conductance_per_fOhm_m2": 0.6364, "perfect_crystal's_ballistic_conductance_per_fOhm_m2": 0.727, "percent_of_channels_reflected": 12.5, "program's_estimate_of_the_k_sum's_error_in_the_conductance_percent": 0.2}}, "range_across_methods_as_percent_of_their_mean": 16.7, "resistivity_that_one_such_boundary_across_a_line_every_10_nm_would_add_uOhm_cm": {"r²SCAN": 1.79, "PBEsol": 1.66, "LAK": 1.96}, "copper_calculated_likewise": {"boundary": "Σ5 (210)[001] symmetric tilt boundary", "specific_resistance_fOhm_m2": {"r²SCAN": 0.142, "PBEsol": 0.14, "LAK": 0.146}, "this_boundary's_over_that": {"r²SCAN": 1.3, "PBEsol": 1.2, "LAK": 1.3}}, "the_boundary": {"about": "In r²SCAN, for the clean boundary in the periodic bicrystal. A bond joins unlike atoms within 3.07 Å. An atom is disturbed if its neighbours lie, as a root mean square, over a tenth of the shortest bond from their places in either grain. So small an energy is sensitive to the k-points. ", "lattice_constants_A": [3.235, 3.235, 3.181], "energy_J_m2": 0.168, "excess_volume_A3_per_A2": 0.0, "repeat's_area_A2": 9.1, "the_boundary's_plane_is": "no mirror or glide plane", "disturbed_atoms_per_nm2": 33.1, "net_bonds_missing_per_nm2": 0.0, "shortest_distances_A": {"bicrystal": {"Mo–Mo": 3.18, "Mo–P": 2.44, "P–P": 3.17}, "bulk": {"Mo–Mo": 3.18, "Mo–P": 2.45, "P–P": 3.18}}}, "its_electrons": {"method": "r²SCAN", "percent_reflected_at_0.15_eV_below_the_Fermi_level_at_it_and_0.15_eV_above": [14, 12, 11], "least_and_most_Bader_charge_e": {"between_the_crystals": {"Mo": [0.81, 0.87], "P": [-0.84, -0.81]}, "in_the_lower_crystal": {"Mo": 0.82, "P": -0.82}}}, "structure": {"repeat_in_the_plane_A": [[3.2352, 0.0, 0.0], [-1.6176, 2.8018, 0.0]], "lower_crystal": {"fills_the_heights_below_A": 2.387, "vectors_A": [[1.6176, -2.8018, 0.0], [1.6176, 2.8018, 0.0], [0.0, 0.0, 3.1813]], "atoms_A": [["Mo", 0.0, 0.0, 6.363], ["P", 1.618, 0.934, 7.954]]}, "atoms_between_A": [["Mo", 0.0, 0.0, 3.188], ["P", 1.618, 0.934, 4.778], ["Mo", 0.0, 0.0, 6.368], ["P", 1.618, 0.934, 7.953], ["Mo", 0.0, 0.0, 9.549], ["P", 1.618, 0.934, 11.119], ["Mo", 0.0, 0.0, 12.727], ["P", 0.0, 1.868, 14.334], ["Mo", 0.0, 0.0, 15.904], ["P", 0.0, 1.868, 17.5], ["Mo", 0.0, 0.0, 19.085], ["P", 0.0, 1.868, 20.675], ["Mo", 0.0, 0.0, 22.265]], "upper_crystal": {"fills_the_heights_above_A": 23.066, "vectors_A": [[-1.6176, 2.8018, 0.0], [-1.6176, -2.8018, 0.0], [0.0, 0.0, 3.1813]], "atoms_A": [["Mo", 0.0, 0.0, 19.09], ["P", -1.618, -0.934, 20.68]]}}, "run_times": ["r²SCAN relaxation between two leads, in our DFT code (21 atoms): 10 s on 16 vCPUs (AMD EPYC 9755).", "r²SCAN transmission in our DFT code (31 atoms): 139 s on 16 vCPUs (Intel Xeon 6975P-C).", "PBEsol transmission in our DFT code (31 atoms): 50 s on 16 vCPUs (AMD EPYC 9R45).", "LAK transmission in our DFT code (31 atoms): 168 s on 16 vCPUs (Intel Xeon 6975P-C)."]}